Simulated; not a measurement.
{"formula": "Pt2HfSn", "space_group": "Cmcm", "property": "Bader charges", "method": {"name": "r²SCAN, with Bader's analysis of the density", "program": "our DFT code", "known_error": "In our tests on over 100 crystals, our DFT code's and VASP's mean charges of an element differed by 0.01 e in the median, and by about 0.3 e at most, in perchlorates, where our DFT code's match a calculation with all the electrons."}, "notes": ["A Bader charge is not an oxidation state: in a salt it's usually smaller, and in an alloy it also counts how the atoms share the space.", "Our own script averages the atoms' charges, and gives any maximum of the density on a bond between two like atoms of a non-metal or metalloid to those atoms.", "Electrons between the atoms, as in an electride, count as an atom's unless the density has a maximum there.", "The values leave out spin–orbit coupling."], "values": {"mean_charges_e": {"Pt": -1.29, "Hf": 1.94, "Sn": 0.64}, "mean_basin_volumes_Å3": {"Pt": 22.0, "Hf": 12.6, "Sn": 18.8}}, "structure": {"cell": {"a": 3.37, "b": 12.854, "c": 6.958}, "sites": [["Pt", "8f", 0, 0.1082, 0.0416], ["Hf", "4c", 0, 0.4743, 0.25], ["Sn", "4c", 0, 0.7432, 0.25]], "relaxed_in": "r²SCAN", "starting_structure": "a calculated one from the Alexandria database"}, "ground_state": {"method": "r²SCAN", "program": "our DFT code", "energy_above_hull_meV_per_atom": 119, "magnetic_order": "none"}, "run_times": {"this_property": ["Our DFT code, r²SCAN single point with Bader charges (8 atoms, 600 k-points): 64 s on 4 vCPUs (Intel Xeon)."]}}